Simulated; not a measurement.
{"formula": "Pt6Sn2B", "space_group": "C2/m", "property": "plasma frequency and Fermi velocity", "method": {"name": "r²SCAN", "program": "The DFT code and BoltzTraP2 26.3.1", "known_error": "In our tests on 28 metals, its plasma frequencies missed the measured ones by 13% in the median and were mostly too high, most of all in the magnets Fe and FeSn, at 1.7 and 2.6 times the measured."}, "notes": ["BoltzTraP2 interpolated the bands from 2772 irreducible k-points. The sums over the Fermi surface are at 300 K, without spin–orbit coupling. The plasma frequency is Drude's, unscreened. All electrons are taken to have one mean free path λ, which isn't calculated. Correlations that make electrons heavier are left out."], "values": {"plasma_frequency_eV": 3.97, "rms_fermi_velocity_1e5_m_per_s": 5.98, "resistivity_times_mean_free_path_1e-16_ohm_m2": 19.7, "lowest_plasma_frequency_eV": 3.07, "highest_plasma_frequency_eV": 5.23, "resistivity_times_mean_free_path_along_best_axis_1e-16_ohm_m2": 12.7, "resistivity_times_mean_free_path_along_worst_axis_1e-16_ohm_m2": 28.9}, "structure": {"cell": {"a": 9.681, "b": 5.592, "c": 5.825, "beta": 113.22}, "sites": [["Pt", "4i", 0.2786, 0, 0.2415], ["Pt", "8j", 0.0371, 0.2533, 0.2788], ["Sn", "4i", 0.2207, 0, 0.7362], ["B", "2a", 0, 0, 0]], "relaxed_in": "r²SCAN", "starting_structure": "a calculated one from the Alexandria database"}, "ground_state": {"method": "r²SCAN", "program": "dft", "energy_above_hull_meV_per_atom": 79, "magnetic_order": "none"}, "notes_on_the_results": {"notes": ["The plasma frequency is 5.23 eV at 13° from the normal to the ab plane, 3.26 at 13° from a and 3.07 along b, with a root mean square of 3.97. On their own k-mesh, these sums have 0.27 states per eV and atom at the Fermi level.", "The resistivity times λ is 12.7 × 10⁻¹⁶ Ω m² at 14° from the normal to the ab plane, 25.7 at 14° from a and 28.9 along b, with a harmonic mean of 19.7."]}, "run_times": {"this_property": ["r²SCAN single point with band energies, 9 runs (9 atoms, 294 k-points): from 10 s (bands at 139 k-points) to 23 s (bands at 1,020 k-points) on 16 vCPUs (AMD EPYC), summing to 2.6 min.", "BoltzTraP2, band interpolation and Boltzmann transport, 4 runs (9 atoms, 6 bands): from 4 s (139 irreducible k-points) to 36 s (2,772 irreducible k-points) on 4 vCPUs (AMD EPYC), summing to 53 s.", "Together these used 46 vCPU-minutes."]}}